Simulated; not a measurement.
{"formula": "BaIrGe", "space_group": "P2_13", "property": "electric field gradients and quadrupole couplings", "method": {"name": "r²SCAN", "program": "dft", "known_error": "These runs use's own PAW data, which differ from the ground state's."}, "notes": ["The gradients are for atoms at rest. Vzz is the tensor's principal value of largest size. A coupling is the size of eQVzz/h, for the isotope's tabulated quadrupole moment Q (Stone, IAEA, INDC(NDS)-0833, 2021).", "Spin–orbit coupling is left out, which can move the gradients at and beside Ir. In our tests it moved some heavy elements' by next to nothing, and Bi's in Bi₂Se₃ by over half."], "caution": "Some of these results are doubtful; see the notes after them.", "values": {"sites": {"Ba": {"Vzz_1e21_V_per_m2": -3.14, "asymmetry": 0.0, "isotope": "137Ba", "quadrupole_coupling_size_MHz": 17.9, "highest_NQR_line_MHz": 8.96}, "Ir": {"Vzz_1e21_V_per_m2": 25.9, "asymmetry": 0.0, "Vzz_axis": "along ⟨111⟩", "isotope": "191Ir", "quadrupole_coupling_size_MHz": 510, "highest_NQR_line_MHz": 255}, "Ge": {"Vzz_1e21_V_per_m2": 12.7, "asymmetry": 0.0, "isotope": "73Ge", "quadrupole_coupling_size_MHz": 60.4, "highest_NQR_line_MHz": 10.1}}}, "structure": {"cell": {"a": 6.758}, "sites": [["Ba", "4a", 0.1024, 0.1024, 0.1024], ["Ir", "4a", 0.8417, 0.8417, 0.8417], ["Ge", "4a", 0.4007, 0.4007, 0.4007]], "relaxed_in": "r²SCAN", "starting_structure": "a calculated one from the Alexandria database"}, "ground_state": {"method": "r²SCAN", "program": "dft", "energy_above_hull_meV_per_atom": null, "magnetic_order": "none"}, "notes_on_the_results": {"notes": ["Among the atoms of Ir, Vzz lies along 4 different directions.", "By Löwdin's projections in the DFT code, Ir's d orbitals hold 8.20 electrons, and dxy + dx²−y² − (dxz + dyz)/2 − dz² is −0.35, with z along the axis of Vzz. These counts move charge from anions to cations, so they compare only between sites with like neighbours, and to about 0.03 electron. A positive imbalance makes Vzz more positive, but uneven p orbitals, which aren't counted, often outweigh it.", "The gradient at Ir is less sure than the known error says.", "At Ba and Ge, a coarser mesh of k-points may change the gradient by up to a quarter, or by 0.04 × 10²¹ V/m² where it is small.", "The remaining notes are on the crystal's structure and ground state.", "We don't give the energy above the hull, which is in doubt."]}, "run_times": {"this_property": ["r²SCAN single point with electric field gradients (12 atoms, 686 k-points): 38 s on 4 vCPUs (Intel Xeon).", "r²SCAN single point with electric field gradients on a coarser k-mesh as a check (12 atoms, 432 k-points): 32 s on 4 vCPUs (Intel Xeon).", "r²SCAN single point (12 atoms, 432 k-points): 1.9 min on 4 vCPUs (Intel Xeon).", "Together these used 12 vCPU-minutes."]}}